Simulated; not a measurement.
{"formula": "BaPd4Sn12", "space_group": "Im-3", "property": "plasma frequency and Fermi velocity", "method": {"name": "r²SCAN", "program": "The DFT code and BoltzTraP2 26.3.1", "known_error": "In our tests on 28 metals, its plasma frequencies missed the measured ones by 13% in the median and were mostly too high, most of all in the magnets Fe and FeSn, at 1.7 and 2.6 times the measured."}, "notes": ["BoltzTraP2 interpolated the bands from 518 irreducible k-points. The sums over the Fermi surface are at 300 K, without spin–orbit coupling. The plasma frequency is Drude's, unscreened. All electrons are taken to have one mean free path λ, which isn't calculated. Correlations that make electrons heavier are left out.", "The remaining notes are on the crystal's structure and ground state.", "r²SCAN puts grey tin, the reference for Sn, about 0.1 eV per atom too far below white tin, the metal (against the real difference in Mehl et al., arXiv:2010.07168). So a metal's formation energy can be about 0.1 eV too high for each Sn atom, as our fit to measured intermetallics also finds, with a wide scatter. That changes its energy above the hull only where elemental Sn is a competing phase."], "values": {"plasma_frequency_eV": 3.11, "rms_fermi_velocity_1e5_m_per_s": 4.6, "resistivity_times_mean_free_path_1e-16_ohm_m2": 26.2}, "structure": {"cell": {"a": 9.511}, "sites": [["Ba", "2a", 0, 0, 0], ["Pd", "8c", 0.25, 0.25, 0.25], ["Sn", "24g", 0, 0.1614, 0.347]], "relaxed_in": "r²SCAN", "starting_structure": "a calculated one from the Alexandria database"}, "ground_state": {"method": "r²SCAN", "program": "dft", "energy_above_hull_meV_per_atom": 30, "magnetic_order": "none"}, "notes_on_the_results": {"notes": ["On their own k-mesh, these sums have 0.44 states per eV and atom at the Fermi level."]}, "run_times": {"this_property": ["r²SCAN single point with band energies, 9 runs (17 atoms, 5×5×5 k-mesh): from 12 s (bands at 76 k-points) to 89 s (bands at 320 k-points) on 16 vCPUs (Intel Xeon), summing to 6.2 min.", "BoltzTraP2, band interpolation and Boltzmann transport, 5 runs (17 atoms): from 3 s (6 bands, 18 irreducible k-points) to 5 s (7 bands, 518 irreducible k-points) on 4 vCPUs (AMD EPYC), summing to 18 s.", "Together these used 1.7 vCPU-hours."]}}